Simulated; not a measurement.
{"material": "amorphous SiO₂/largely crystalline HfO₂ with an oxide layer of 75% Dy and 25% Cs", "family": "dipole layers between amorphous silica and largely crystalline hafnia", "design": {"dopant": "Dy", "codopant": "Cs", "share": 25}, "added_cations_1e14_per_cm2": {"Cs": 1.81, "Dy": 5.44}, "method": "Learned potentials made this structure. NEP89 quenched the two films, and PET-MAD relaxed them, and then, with every mass set to 25 u, melted the middle of the stack at 5000 K, held it at 3200 K for 4.5 ps, cooled it to 1400 K in 9 ps and then to 100 K, and relaxed it. r²SCAN in our DFT code at 500 eV (PAW, Γ point, dipole correction) then relaxed it for up to 12 steps, towards 0.12 eV/Å. Atoms tagged 0 stayed where the potentials put them, and those tagged 2 moved as one body. The undoped stacks' and crystalline oxides' values were calculated beforehand in our DFT code, with the same PAW files. A threshold shift is the vacuum step of a blank, which is the same stack with a layer of HfO₂, less this stack's. The learned potential is poor for open 4f shells, so it melted Y in place of Dy, and only the DFT relaxation tells the two apart. There Dy is trivalent, with its 4f electrons held in the core, so their levels are left out of the gap.", "check_against_measurements": "This method missed its check: for six elements, differences between mean shifts were 0.32 V off, where 0.25 was allowed and predicting no change gives 0.44. That supports a large change's direction, and not its size. The other quantities are unchecked. No measured shift was compared for Cs. Measured with Dy alone, in other stacks: about −0.25 V from a 1 nm cap, of which an unknown share reached the interface (Van Elshocht et al., Journal of Vacuum Science and Technology B 27, 209, 2009).", "limits": "There is no silicon channel, gate metal or fixed charge, and the layer was put at the interface by hand. The potentials have no explicit long-range electrostatics. PET-MAD's energies favour large dipoles more than r²SCAN's do, so it probably exaggerates differences between layers. The slab's free faces can set its gap. The melt's height is fixed by an assumed volume for each oxide, which the added thickness mostly repeats.", "note": "This is one small glass. Its step scatters from glass to glass by 0.6 to 1.2 V, depending on the layer, so only the mean of many is a prediction. A state's shares are as our DFT code divides it among the atoms, and another division would give other shares.", "caution": "Some of these results are doubtful; see the notes after them.", "zero_of_the_shifts": "The blank only adds HfO₂ to HfO₂, which should shift nothing, yet its vacuum step lies 0.26 ± 0.05 V from that of the stack with no layer, for an unknown cause. So the zero of these shifts is unsure by about that much, and those from the blank were mostly more negative than the measured ones.", "threshold_shift_of_all_cells_V": {"mean": -0.76, "standard_error": 0.079, "cells": 125, "mean_from_the_stack_with_no_layer": -0.489}, "r2SCAN": {"vacuum_step_hafnia_less_silica_eV": 0.048, "slab_gap_eV": 3.927, "highest_filled_state_shares": {"O": 0.94, "Si": 0.0, "Hf": 0.06, "Dy": 0.0, "Cs": 0.0}, "lowest_empty_state_shares": {"O": 0.64, "Si": 0.13, "Hf": 0.16, "Dy": 0.04, "Cs": 0.03}, "threshold_shift_V": -1.139, "largest_force_left_eV_per_angstrom": 0.953, "dopants": {"Cs": {"effective_coordination_number": 6.69, "oxygen_bond_angstrom": 3.143, "share_of_its_oxygens_on_Si": 0.57, "share_of_its_oxygens_on_Hf": 0.43}, "Dy": {"effective_coordination_number": 5.74, "oxygen_bond_angstrom": 2.275, "share_of_its_oxygens_on_Si": 0.14, "share_of_its_oxygens_on_Hf": 0.86}}, "Si_O_Si_bridges": 46, "oxygens_on_one_Si": 4, "O_O_bonds": 0}, "structure_from_the_learned_potentials": {"cell_angstrom": [10.5, 10.5, 30.0], "elements": "O O O Si O O Si Si O O O O O O Si O O Si Si O O O Si O O Si Si Si Si O O O Si Si O O O O O O O O O Si O Si O O O O O O Si Si Si O Si O Si O Si O O Si O Si Si O O O O O O O Hf Hf O O O Hf O O O Hf O Hf Hf O O O O Hf O Hf O O Hf O Hf O Hf O O Hf O Hf O O O O O O Hf O O O O Hf Hf Hf O O O O O Hf O Hf O O O Hf Hf Hf O O Hf O Hf O O O O O O Dy O Dy O O O O Cs Dy O Dy O Dy O Dy Cs O", "tags": "010101000100110001111001111100000010100001110011001100111000000011110011212111122111122221111111211112222122122221112211222111121211211221221121111111111111111111", "positions_angstrom": [[1.491, 1.993, 8.957], [1.974, 4.257, 10.294], [9.067, 2.102, 5.452], [4.979, 8.311, 12.088], [9.126, 8.83, 7.609], [0.331, 4.466, 12.567], [10.117, 4.784, 8.333], [3.852, 3.66, 6.62], [1.049, 8.034, 7.676], [4.912, 8.352, 10.433], [8.272, 7.332, 5.609], [5.706, 0.946, 8.178], [7.529, 2.377, 9.624], [0.411, 10.071, 9.316], [5.2, 6.271, 7.235], [8.322, 10.027, 5.414], [3.523, 3.583, 8.181], [0.75, 0.986, 10.023], [1.797, 4.538, 11.898], [8.606, 4.624, 14.045], [8.637, 8.868, 11.809], [2.605, 4.09, 5.708], [10.39, 8.672, 8.612], [1.71, 0.919, 11.366], [9.076, 6.292, 11.935], [8.874, 2.971, 10.338], [7.491, 10.05, 11.786], [9.224, 4.812, 12.592], [1.323, 4.971, 6.083], [8.034, 4.657, 5.805], [4.728, 7.453, 6.229], [4.507, 6.543, 8.682], [7.152, 0.854, 8.93], [3.943, 8.838, 6.525], [2.452, 7.603, 10.146], [4.949, 4.838, 6.531], [9.716, 4.345, 9.831], [9.481, 3.463, 7.629], [6.614, 1.457, 5.733], [8.233, 0.871, 7.711], [0.058, 4.29, 5.343], [7.262, 10.311, 10.132], [2.607, 3.302, 12.581], [3.838, 7.883, 9.34], [1.112, 4.947, 7.711], [1.286, 8.006, 6.063], [9.902, 1.739, 10.48], [3.674, 2.29, 10.459], [4.82, 10.1, 6.098], [6.773, 6.34, 7.496], [8.431, 3.635, 11.756], [9.96, 7.688, 9.831], [9.26, 3.594, 6.012], [5.319, 1.043, 6.588], [2.657, 3.042, 9.412], [3.32, 8.489, 12.502], [3.006, 1.805, 11.9], [9.29, 6.03, 7.694], [9.034, 8.709, 5.985], [0.013, 8.662, 5.335], [8.076, 6.075, 6.612], [2.578, 8.879, 5.675], [1.52, 6.485, 5.586], [8.101, 0.973, 6.088], [6.077, 9.458, 12.374], [2.195, 7.564, 11.759], [9.677, 7.72, 11.44], [0.668, 7.969, 12.115], [3.565, 8.89, 8.104], [4.25, 2.17, 6.192], [3.925, 1.276, 13.057], [7.979, 0.801, 12.616], [6.884, 5.344, 23.958], [5.028, 8.439, 15.172], [4.172, 5.581, 24.058], [8.101, 8.647, 20.019], [9.92, 7.884, 19.876], [5.796, 4.782, 14.66], [1.552, 6.974, 18.082], [4.288, 1.678, 24.098], [8.196, 0.229, 24.1], [1.032, 10.337, 20.569], [8.11, 1.718, 17.154], [1.819, 5.408, 19.307], [9.144, 10.346, 15.488], [6.953, 7.271, 23.272], [1.389, 3.537, 22.489], [5.25, 7.294, 24.491], [10.469, 3.461, 24.078], [7.551, 6.637, 19.557], [0.034, 1.433, 18.284], [1.384, 8.602, 19.401], [3.761, 4.882, 18.878], [4.407, 10.158, 20.102], [8.387, 1.267, 21.756], [1.863, 3.782, 20.564], [9.546, 9.051, 23.893], [10.436, 2.736, 15.451], [9.938, 1.336, 20.224], [10.205, 5.338, 18.921], [9.339, 10.453, 17.433], [8.012, 8.029, 24.665], [8.299, 6.154, 22.127], [9.162, 5.081, 23.652], [5.679, 1.928, 22.665], [6.116, 1.561, 17.054], [2.702, 2.088, 23.016], [4.882, 5.368, 22.243], [3.657, 1.369, 19.547], [2.317, 4.994, 23.495], [2.966, 10.47, 24.257], [8.471, 8.985, 22.183], [6.374, 3.85, 22.51], [9.28, 3.213, 19.926], [6.386, 10.105, 20.44], [5.783, 10.163, 17.408], [10.245, 6.741, 24.138], [4.161, 8.908, 23.728], [8.84, 5.204, 20.412], [6.394, 8.347, 16.545], [4.619, 3.628, 24.572], [5.48, 10.489, 24.218], [8.007, 3.268, 23.556], [8.794, 10.445, 19.487], [1.822, 6.89, 20.776], [3.485, 2.91, 18.355], [7.001, 4.24, 20.688], [9.373, 1.773, 23.435], [6.354, 1.983, 15.125], [0.194, 0.323, 24.045], [3.48, 9.81, 21.88], [7.502, 5.411, 15.553], [6.816, 0.088, 22.592], [1.174, 4.239, 15.703], [3.919, 2.174, 16.509], [2.865, 7.321, 23.954], [1.675, 0.192, 22.524], [1.648, 3.836, 17.616], [1.281, 6.798, 22.746], [5.786, 8.742, 22.325], [0.377, 1.817, 22.008], [10.439, 5.076, 21.998], [0.823, 8.767, 22.861], [5.541, 3.015, 18.333], [5.307, 6.883, 12.704], [4.458, 2.951, 14.537], [0.41, 9.208, 17.694], [5.987, 5.157, 18.734], [2.955, 4.731, 14.916], [7.772, 4.625, 17.332], [3.364, 8.9, 19.099], [7.943, 7.306, 15.642], [2.478, 10.04, 15.548], [8.53, 1.62, 14.582], [2.433, 6.0, 12.232], [9.825, 7.12, 17.538], [10.281, 5.503, 16.116], [9.631, 3.375, 17.721], [5.733, 6.476, 16.887], [4.43, 6.447, 14.695], [5.725, 4.723, 10.85], [8.112, 8.714, 17.872]]}, "structure_after_r2SCAN": {"cell_angstrom": [10.5, 10.5, 30.0], "elements": "O O O Si O O Si Si O O O O O O Si O O Si Si O O O Si O O Si Si Si Si O O O Si Si O O O O O O O O O Si O Si O O O O O O Si Si Si O Si O Si O Si O O Si O Si Si O O O O O O O Hf Hf O O O Hf O O O Hf O Hf Hf O O O O Hf O Hf O O Hf O Hf O Hf O O Hf O Hf O O O O O O Hf O O O O Hf Hf Hf O O O O O Hf O Hf O O O Hf Hf Hf O O Hf O Hf O O O O O O Dy O Dy O O O O Cs Dy O Dy O Dy O Dy Cs O", "tags": "010101000100110001111001111100000010100001110011001100111000000011110011212111122111122221111111211112222122122221112211222111121211211221221121111111111111111111", "positions_angstrom": [[1.491, 1.993, 8.957], [1.968, 4.242, 10.289], [9.067, 2.102, 5.452], [4.969, 8.31, 12.118], [9.126, 8.83, 7.609], [0.319, 4.445, 12.581], [10.117, 4.784, 8.333], [3.852, 3.66, 6.62], [1.049, 8.034, 7.676], [4.841, 8.45, 10.444], [8.272, 7.332, 5.609], [5.706, 0.946, 8.178], [7.526, 2.362, 9.606], [0.404, 10.07, 9.27], [5.2, 6.271, 7.235], [8.322, 10.027, 5.414], [3.523, 3.583, 8.181], [0.751, 0.966, 9.994], [1.786, 4.484, 11.898], [8.51, 4.546, 13.974], [8.654, 8.83, 11.752], [2.605, 4.09, 5.708], [10.39, 8.672, 8.612], [1.712, 0.82, 11.312], [9.057, 6.244, 11.892], [8.88, 2.939, 10.318], [7.505, 9.999, 11.694], [9.203, 4.772, 12.573], [1.323, 4.971, 6.083], [8.034, 4.657, 5.805], [4.728, 7.453, 6.229], [4.507, 6.543, 8.682], [7.152, 0.854, 8.93], [3.943, 8.838, 6.525], [2.444, 7.545, 10.131], [4.949, 4.838, 6.531], [9.724, 4.324, 9.82], [9.481, 3.463, 7.629], [6.614, 1.457, 5.733], [8.233, 0.871, 7.711], [0.058, 4.29, 5.343], [7.28, 10.239, 10.047], [2.52, 3.178, 12.545], [3.832, 7.884, 9.352], [1.112, 4.947, 7.711], [1.286, 8.006, 6.063], [9.909, 1.717, 10.446], [3.668, 2.258, 10.431], [4.82, 10.1, 6.098], [6.773, 6.34, 7.496], [8.438, 3.596, 11.722], [9.977, 7.66, 9.808], [9.26, 3.594, 6.012], [5.319, 1.043, 6.588], [2.655, 3.036, 9.411], [3.294, 8.425, 12.511], [2.998, 1.708, 11.842], [9.29, 6.03, 7.694], [9.034, 8.709, 5.985], [0.013, 8.662, 5.335], [8.076, 6.075, 6.612], [2.578, 8.879, 5.675], [1.52, 6.485, 5.586], [8.101, 0.973, 6.088], [6.118, 9.432, 12.312], [2.201, 7.497, 11.746], [9.685, 7.67, 11.419], [0.666, 7.879, 12.098], [3.565, 8.89, 8.104], [4.25, 2.17, 6.192], [3.944, 1.179, 12.964], [7.997, 0.792, 12.44], [6.82, 5.235, 23.566], [5.146, 8.489, 14.605], [4.108, 5.472, 23.666], [7.967, 8.523, 19.664], [9.814, 7.771, 19.463], [5.662, 4.742, 14.325], [1.46, 6.918, 17.687], [4.224, 1.569, 23.705], [8.132, 0.12, 23.708], [0.93, 10.241, 20.18], [8.024, 1.687, 16.882], [1.708, 5.359, 18.908], [8.315, 10.102, 15.281], [6.889, 7.162, 22.879], [1.326, 3.428, 22.096], [5.186, 7.185, 24.098], [10.406, 3.352, 23.685], [7.404, 6.56, 19.251], [-0.074, 1.321, 17.927], [1.238, 8.518, 19.019], [3.658, 4.924, 18.455], [4.309, 10.011, 19.718], [8.314, 1.156, 21.366], [1.912, 3.653, 20.124], [9.482, 8.942, 23.501], [10.316, 2.524, 15.172], [9.862, 1.239, 19.855], [10.113, 5.268, 18.537], [9.161, 10.346, 17.148], [7.948, 7.92, 24.272], [8.235, 6.045, 21.734], [9.098, 4.972, 23.259], [5.615, 1.818, 22.272], [6.007, 1.565, 16.852], [2.638, 1.978, 22.623], [4.818, 5.259, 21.851], [3.609, 1.255, 19.286], [2.254, 4.884, 23.102], [2.903, 10.361, 23.865], [8.407, 8.875, 21.79], [6.31, 3.74, 22.117], [9.25, 3.136, 19.584], [6.302, 9.956, 20.014], [5.696, 10.139, 17.004], [10.181, 6.632, 23.745], [4.097, 8.798, 23.335], [8.744, 5.115, 20.029], [6.601, 8.564, 15.908], [4.555, 3.519, 24.18], [5.416, 10.379, 23.825], [7.943, 3.159, 23.164], [8.705, 10.34, 19.122], [1.726, 6.828, 20.372], [3.37, 2.885, 18.203], [6.917, 4.153, 20.295], [9.309, 1.664, 23.042], [6.262, 2.066, 14.948], [0.13, 0.214, 23.652], [3.382, 9.645, 21.482], [7.292, 5.418, 15.346], [6.752, -0.021, 22.199], [1.136, 4.031, 15.373], [3.837, 2.14, 16.327], [2.801, 7.212, 23.561], [1.611, 0.082, 22.132], [1.556, 3.695, 17.312], [1.218, 6.689, 22.354], [5.722, 8.633, 21.932], [0.316, 1.72, 21.621], [10.392, 4.965, 21.589], [0.76, 8.658, 22.468], [5.431, 2.997, 18.139], [5.291, 6.803, 12.512], [4.352, 2.94, 14.366], [0.244, 9.117, 17.262], [5.868, 5.158, 18.407], [2.903, 4.684, 14.747], [7.662, 4.576, 17.066], [3.207, 8.861, 18.646], [8.125, 7.199, 15.315], [2.744, 9.892, 15.625], [8.34, 1.603, 14.417], [2.445, 5.932, 12.218], [9.745, 7.022, 17.122], [10.361, 5.331, 15.819], [9.571, 3.304, 17.381], [5.786, 6.562, 16.351], [4.361, 6.436, 14.529], [5.738, 4.662, 10.847], [8.0, 8.595, 17.562]]}, "notes_on_the_results": {"known_limit": "Where our DFT code holds a lanthanide's 4f shell in the core, it uses pslibrary's PAW files with an added f projector. That projector was set by agreement with VASP, so a repeat in VASP isn't wholly independent. "}, "run_times": ["melt and quench of 2 cells with the learned potential PET-MAD, 64 runs (162 atoms): 1,912 to 5,877 s each on 4 vCPUs (AMD EPYC, Intel Xeon).", "r²SCAN relaxation in our DFT code, 126 runs (162 atoms): 134 to 1,678 s each on 16 vCPUs (AMD EPYC, Intel Xeon).", "HSE06 single point in our DFT code, 4 runs (162 atoms): 499 to 772 s each on 16 vCPUs (AMD EPYC)."]}